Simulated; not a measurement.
{"title": "Selective deposition: binding and first reactions of Hf(NEtMe)₄ [tetrakis(ethylmethylamido)hafnium] on bare Mo(110)", "notation": "A star marks what is bound to the surface. NEtMe is ethylmethylamido.", "series": [{"series": "Selective deposition: Hf(NEtMe)₄ [tetrakis(ethylmethylamido)hafnium] on each surface", "what_changes": "the surface"}, {"series": "Selective deposition: each precursor on bare Mo(110)", "what_changes": "the precursor"}], "method": {"slab": "The slab was cut from the bulk crystal, with 4 atomic layers. The lowest 2 are held at the bulk's places. For this record DFT relaxed all but the 32 held atoms of the slab's 64 (Mo₆₄), in a periodic cell of 10.89 by 10.89 Å at 109° (1.12 nm²) that is 30 Å high.", "dft": "Plane-wave PAW DFT, with a cutoff of 510 eV (around which the plane waves fade out), a 3×3 mesh of k-points centred on Γ, Gaussian smearing of 0.2 eV and a dipole correction. Each gas is one molecule in a box, at the same cutoff. Structures were converged on r²SCAN+rVV10's own forces, to 0.03 eV/Å unless a doubt says otherwise, by our optimiser, in which a learned potential only chooses the next point. Each energy is then a single point with a search for lower electronic states, magnetic ones included. The values in optB88-vdW, rev-vdW-DF2 and RPBE are such single points on r²SCAN+rVV10's structures, and not those methods' own minima or saddles. RPBE has no dispersion term, so can put a state that dispersion binds, as it does a large adsorbed molecule, far too high.", "search_for_poses": "Poses of the whole molecule were proposed by the learned potential PET-MAD-S 1.6.0 and another learned potential, from 240 starts and by brief heating. DFT relaxed 6 of the lowest. The bound state is the lowest that stayed whole, of those and of the reactions' own starts, and a lower one may exist.", "search_for_reactions": "The sorts of reaction were chosen by rule, from the molecule's groups and the face's sites. Each was searched with the potential PET-MAD (PET-MAD-S 1.6, learned from r²SCAN without spin), with D3(BJ) added, from many docked starts at a few sites of each kind and from the lowest poses, by climbing from half-made bonds and by driving them. DFT followed the likeliest paths of the likeliest sorts, going by their tops and by how firmly their products are held. A product is its own path's, and a lower one may lie at another site. A saddle has a negative curvature in DFT, and was followed down on both sides. No barrier was searched for between the gas, the bound state and a path's own start. A lower path, or another reaction altogether, may exist.", "warnings": "The optimiser's points go through the program's interface for dynamics, which can warn of a trajectory's energy whenever the search jumps to an unrelated structure. A real change of electronic state at a given structure shows against its single point, and is then listed as a doubt.", "states": "All of these are r²SCAN+rVV10's, unless a key names another method. An atom's number is its place in the cell, and a bonded neighbour is any atom within about 1.3 times the sum of the covalent radii, which at a saddle can be a mere contact. Energies count from the surface before the step, with any arriving gas far away. An imaginary wavenumber is from DFT's curvature along a direction that the optimiser's model gave, so its size is a lower limit. Where a molecule has no bound empty level, its LUMO is a state of its box. A d band's centre is taken from 10 eV below the Fermi level to 5 eV above. The dipole is the whole cell's, and is positive where its positive end is on top. Lists of vibrations hold the other atoms still, and so can give a smaller imaginary one. Positions are those of the molecule and the atoms that hold it, with the vacuum along +z."}, "known_errors": ["This method's transition states missed our check against measurements: r²SCAN+rVV10 put 18 of 19, mostly of small molecules on silicon and metals, lower against the gas than experiments do, and was off by 0.38 eV on average (76% of their mean size, or 3.7 decades in a rate at 250 °C), and rev-vdW-DF2 by 0.30 eV (59%). A second check judged r²SCAN+rVV10's mean errors by pass marks that we fixed beforehand. Its measurements are mostly of small molecules, and its desorptions mostly of weakly bound ones, near 200 K. The 55 free-energy barriers to desorption from metals were 22% off, mostly too high, which passes, but is no better than guessing one value for all (rev-vdW-DF2 was 30% off, mostly too low, and misses). Without Au and Ag r²SCAN+rVV10's error is 32%, which would miss. The 31 on bare oxides and graphite were 18% off, which passes (rev-vdW-DF2 was 29% off, and misses). The 20 prefactors of desorption were 1.5 decades off, mostly too high, which only just passes, but is no better than guessing one value for all. The 16 free-energy barriers to a first reaction on metals were 26% off, mostly too low, which misses (rev-vdW-DF2 was 26% off, mostly too low, and misses). The 14 free-energy barriers to a layer's decomposition on metals were 51% off, mostly too high, which misses, and is no better than guessing one value for all (rev-vdW-DF2 was 50% off, and misses). The worst was four times too high, in a perfect layer that left its fragments no free site, and 3 more layers gave no value. The 10 chances that a precursor reacts at a collision were 4.2 decades off, too high in 8, which misses, and is no better than guessing one value for all (rev-vdW-DF2 was 4.0 decades off, too high in 8, and misses). About half of those references are our estimates from the dose that saturates a face, whereas the calculation is for its best site. The 12 chances that H₂ or CH₄ reacts at a collision with a metal were 1.6 decades off, too high in 12, which passes (rev-vdW-DF2 was 1.0 decades off, too high in 10, and passes). The 43 full layers' densities were 27% off, which misses. On metals the outcome was right for 42 of 43 molecules that react on heating, and 18 of 27 that leave whole, which misses. Another 5 of its slowest cases hadn't ended. No rate was checked for a precursor of Mo, Ru or Hf, on a native oxide, or for any precursor on a layer.", "In r²SCAN+rVV10, 39 bound states moved by 0.02 eV on average (1% of the binding), and by 0.2 eV at most. The tops of 34 fastest reactions moved by 0.11 eV (11% of the barrier): four were lower by 0.1 to 0.5 eV, and three were higher, the worst by 0.8 and 1.2 eV. Once a slower reaction's top fell by 0.5 eV, which made it the fastest. Both searches share their potentials and their rules for sites, so they can miss the same path.", "Outside the rates, energies are electronic ones, extrapolated to no smearing, with no zero-point, thermal or entropy terms and no spin–orbit coupling. They hold for this slab and coverage, and the slab's size wasn't varied for this case.", "The face is one ideal slab, without steps, defects or impurities other than any that its description names, and it carries one such molecule in each cell.", "These are calculated steps on ideal slabs, and no forecast of whether or where a film grows, even where the methods agree. A rule that we built on such steps called 22 of 50 published cases of selective deposition rightly (44%), where always saying “no selectivity” gets 25."], "doubts": ["Some of these results are doubtful; see the notes after them."], "binding": {"value": {"quantity": "adsorption energy, which is negative where it binds. With its sign turned it's the barrier to desorption, if none lies in the way of adsorption", "eV": {"r²SCAN+rVV10": -3.63, "optB88-vdW": -3.23, "rev-vdW-DF2": -3.18, "RPBE": 0.36}, "agreement": "The slab's 3 methods with dispersion agree on the sign, and span 0.45 eV, or 12% of r²SCAN+rVV10's value. RPBE, without dispersion, has the opposite sign to r²SCAN+rVV10."}, "relaxed_poses_above_the_lowest_in_r²SCAN+rVV10_eV": "0.00, 0.07, 0.18, 0.50, 0.72, 0.90. These are the relaxations' own energies, before any search for a lower magnetic state.", "held_by": "3 bonds between its Hf and the face's Mo and 3 bonds between its N and the face's Mo", "shortest_distances_Å": {"its Hf to the face's Mo": 2.97, "its N to the face's Mo": 2.32}, "its_most_stretched_bond": "Hf–N, by 7%", "states": {"the surface alone": {"bonded_neighbours_Å": {"Mo52": "10 Mo at 2.65 to 3.14", "Mo64": "10 Mo at 2.65 to 3.15"}, "bader_charges_e": {"Mo52": -0.07, "Mo64": -0.07}, "work_function_eV": 4.74, "d_band_centres_from_the_fermi_level_eV": {"Mo52": -0.34, "Mo64": -0.34}, "dipole_e_Å": 0.08}, "the free molecule": {"bonded_neighbours_Å": {"Hf65": "N80 2.03, N68 2.04, N104 2.05, N92 2.05"}, "bader_charges_e": {"Hf65": 2.41}, "homo_lumo_gap_eV": {"r²SCAN+rVV10": 4.32}}, "the bound molecule": {"bonded_neighbours_Å": {"Mo52": "N68 2.32, 10 Mo at 2.71 to 3.19, Hf65 2.97", "Mo64": "N104 2.34, 10 Mo at 2.71 to 3.21, Hf65 3.06", "Hf65": "N80 2.10, N92 2.14, N104 2.16, N68 2.18, Mo52 2.97, Mo64 3.06, Mo49 3.07"}, "bader_charges_e": {"Mo52": 0.07, "Mo64": 0.13, "Hf65": 2.21, "sum over the atoms from the gas": -0.46}, "work_function_eV": 2.91, "dipole_e_Å": 1.19}}, "vibrations": {"method": "r²SCAN+rVV10, harmonic, with imaginary wavenumbers written as negative", "moving_atoms": "C12H32HfN4", "zero_point_energy_less_the_reactants_eV": -0.02, "wavenumbers_per_cm": [3114, 3104, 3101, 3101, 3098, 3093, 3088, 3068, 3066, 3060, 3059, 3054, 3050, 3046, 3024, 3021, 3019, 3001, 2991, 2984, 2978, 2971, 2961, 2920, 2915, 2891, 2864, 2850, 2823, 2742, 2611, 2552, 1529, 1511, 1500, 1496, 1496, 1489, 1486, 1485, 1479, 1475, 1474, 1470, 1465, 1453, 1446, 1443, 1442, 1439, 1429, 1424, 1423, 1412, 1404, 1384, 1374, 1370, 1368, 1366, 1363, 1352, 1349, 1337, 1333, 1317, 1297, 1289, 1227, 1193, 1189, 1180, 1161, 1133, 1127, 1123, 1121, 1106, 1105, 1097, 1094, 1074, 1068, 1061, 1058, 1049, 1041, 1037, 986, 979, 973, 971, 882, 859, 846, 825, 819, 798, 787, 773, 574, 551, 532, 525, 480, 462, 425, 399, 393, 381, 345, 338, 331, 304, 298, 285, 281, 278, 263, 262, 255, 234, 229, 219, 214, 209, 206, 201, 191, 185, 165, 154, 139, 126, 119, 117, 111, 101, 95, 86, 79, 77, 61, 57, 50, 41, 33]}, "positions_Å": "Mo49 3.66 5.15 12.77; Mo52 4.52 2.56 12.72; Mo56 7.29 2.57 12.58; Mo64 1.81 2.54 12.76; Hf65 3.30 3.42 15.28; C66 6.81 2.49 16.77; C67 6.37 2.67 15.32; N68 5.04 2.16 14.95; C69 4.99 0.75 15.29; H70 7.72 3.07 16.93; H71 6.04 2.87 17.44; H72 7.03 1.45 17.01; H73 7.15 2.13 14.71; H74 6.43 3.73 15.05; H75 5.18 0.55 16.35; H76 4.03 0.30 15.02; H77 5.81 0.18 14.76; C78 4.61 4.48 19.34; C79 3.39 4.46 18.43; N80 3.42 3.46 17.38; C81 3.34 2.12 17.94; H82 5.52 4.71 18.78; H83 4.76 3.53 19.86; H84 4.49 5.26 20.10; H85 2.49 4.31 19.06; H86 3.28 5.44 17.98; H87 4.23 1.85 18.53; H88 3.25 1.36 17.16; H89 2.47 2.00 18.60; C90 5.16 7.44 15.82; C91 4.93 5.94 15.67; N92 3.62 5.53 15.08; C93 2.54 6.40 15.56; H94 4.54 7.88 16.60; H95 4.92 7.99 14.89; H96 6.21 7.62 16.06; H97 5.72 5.55 15.02; H98 5.05 5.47 16.65; H99 2.57 7.40 15.09; H100 2.58 6.56 16.64; H101 1.57 5.98 15.30; C102 -0.05 3.40 16.99; C103 0.20 3.31 15.49; N104 1.36 2.50 15.06; C105 1.16 1.13 15.56; H106 -0.82 4.15 17.17; H107 0.86 3.69 17.52; H108 -0.40 2.45 17.41; H109 0.31 4.32 15.08; H110 -0.72 2.90 15.01; H111 0.22 0.72 15.16; H112 1.11 1.09 16.65; H113 1.97 0.47 15.22"}, "reactions": [{"sort": "scission of one of its C–H bonds", "equation": "Hf(NEtMe)₄ → C₁₂H₃₁HfN₄* + H*, by C–H scission", "reacting_bonds": {"where_the_path's_search_began": "at a C bonded to one C, two H and one N, over one Mo atom", "bonds_to_break": ["C67–H73"], "pairs_that_the_search_drew_together": ["H73–Mo56", "C67–Mo56"]}, "outcome": "One saddle was found on the path.", "doubts": ["Some of these results are doubtful; see the notes after them."], "values": [{"quantity": "barrier, from the bound molecule to the highest saddle", "eV": {"r²SCAN+rVV10": 0.49, "optB88-vdW": 0.51, "rev-vdW-DF2": 0.45, "RPBE": 0.55}, "agreement": "The slab's 3 methods with dispersion span 0.06 eV, or 12% of r²SCAN+rVV10's value."}, {"quantity": "energy of the highest saddle, from the reactants apart", "eV": {"r²SCAN+rVV10": -3.14, "optB88-vdW": -2.72, "rev-vdW-DF2": -2.73, "RPBE": 0.92}, "agreement": "The slab's 3 methods with dispersion agree on the sign, and span 0.42 eV, or 13% of r²SCAN+rVV10's value. RPBE, without dispersion, has the opposite sign to r²SCAN+rVV10."}, {"quantity": "reaction energy with all the products on the surface, from the reactants apart", "eV": {"r²SCAN+rVV10": -4.16, "optB88-vdW": -3.64, "rev-vdW-DF2": -3.65, "RPBE": 0.08}, "agreement": "The slab's 3 methods with dispersion agree on the sign, and span 0.52 eV, or 12% of r²SCAN+rVV10's value. RPBE, without dispersion, has the opposite sign to r²SCAN+rVV10."}], "states": [{"state": "the path's start", "is": "a minimum", "energy_eV": -3.63, "lengths_Å": {"C67–H73": 1.13, "H73–Mo56": 2.17, "C67–Mo56": 2.89}, "bonded_neighbours_Å": {"Mo56": "H73 2.17, 10 Mo at 2.65 to 3.18", "C67": "H74 1.09, H73 1.13, N68 1.47, C66 1.52", "H73": "C67 1.13, Mo56 2.17"}, "bader_charges_e": {"Mo56": 0.0, "C67": 0.33, "H73": -0.07, "sum over the atoms from the gas": -0.46}, "work_function_eV": 2.91, "dipole_e_Å": 1.19, "other_bonds_since_the_reactants": "Mo49–Hf65, Mo49–N92, Mo52–Hf65, Mo52–N68, Mo64–Hf65 and Mo64–N104 formed"}, {"state": "the saddle", "is": "a saddle", "energy_eV": -3.14, "lengths_Å": {"C67–H73": 1.54, "H73–Mo56": 1.81, "C67–Mo56": 2.44}, "imaginary_wavenumber_per_cm": 1063, "bonded_neighbours_Å": {"Mo56": "H73 1.81, C67 2.44, 10 Mo at 2.69 to 3.18", "C67": "H74 1.09, N68 1.45, C66 1.52, Mo56 2.44", "H73": "Mo56 1.81"}, "bader_charges_e": {"Mo56": 0.19, "C67": 0.18, "H73": -0.2, "sum over the atoms from the gas": -0.73}, "work_function_eV": 2.94, "dipole_e_Å": 1.16, "other_bonds_since_the_reactants": "Mo49–Hf65, Mo49–N92, Mo52–Hf65, Mo52–N68, Mo64–Hf65 and Mo64–N104 formed"}, {"state": "the path's end", "is": "a minimum", "energy_eV": -4.16, "lengths_Å": {"C67–H73": 2.77, "H73–Mo56": 1.99, "C67–Mo56": 2.28}, "bonded_neighbours_Å": {"Mo56": "H73 1.99, C67 2.28, 10 Mo at 2.63 to 3.22", "C67": "H74 1.14, N68 1.49, C66 1.53, Mo56 2.28, Mo53 2.55", "H73": "Mo55 1.87, Mo56 1.99, Mo51 2.06"}, "bader_charges_e": {"Mo56": 0.35, "C67": 0.0, "H73": -0.5, "sum over the atoms from the gas": -1.26}, "work_function_eV": 3.09, "dipole_e_Å": 1.07, "other_bonds_since_the_reactants": "Mo49–Hf65, Mo49–N92, Mo51–H73, Mo52–Hf65, Mo52–N68, Mo53–C67, Mo53–H74, Mo55–H73 and 2 more formed"}], "vibrations_at_its_top": {"method": "r²SCAN+rVV10, harmonic, with imaginary wavenumbers written as negative", "moving_atoms": "C12H32HfN4", "zero_point_energy_less_the_reactants_eV": -0.19, "wavenumbers_per_cm": [3102, 3101, 3097, 3091, 3090, 3087, 3086, 3082, 3073, 3065, 3057, 3050, 3050, 3016, 3015, 3004, 3000, 2999, 2990, 2983, 2972, 2966, 2942, 2916, 2897, 2885, 2879, 2851, 2827, 2806, 2632, 1714, 1531, 1508, 1500, 1495, 1490, 1489, 1483, 1480, 1475, 1473, 1470, 1467, 1458, 1449, 1447, 1443, 1440, 1431, 1426, 1426, 1415, 1405, 1383, 1375, 1375, 1374, 1370, 1362, 1349, 1346, 1329, 1321, 1317, 1260, 1228, 1194, 1177, 1170, 1158, 1156, 1127, 1121, 1119, 1108, 1103, 1097, 1094, 1079, 1075, 1067, 1060, 1050, 1042, 1037, 988, 982, 970, 969, 882, 874, 843, 822, 794, 792, 781, 760, 727, 579, 562, 551, 522, 483, 457, 427, 412, 401, 374, 348, 342, 337, 333, 303, 295, 291, 282, 271, 267, 260, 252, 236, 226, 216, 215, 210, 206, 198, 188, 182, 172, 148, 138, 129, 109, 105, 99, 96, 87, 77, 69, 56, 49, 42, 41, 34, -1063]}, "positions_Å": {"the saddle": "Mo49 3.66 5.15 12.75; Mo52 4.50 2.53 12.68; Mo56 7.25 2.54 12.66; Mo64 1.82 2.53 12.77; Hf65 3.43 3.37 15.27; C66 7.26 2.04 16.22; C67 6.51 2.46 14.98; N68 5.12 2.06 14.85; C69 4.94 0.69 15.30; H70 8.22 2.57 16.24; H71 6.71 2.31 17.13; H72 7.49 0.97 16.25; H73 7.20 1.42 14.08; H74 6.59 3.55 14.86; H75 5.23 0.55 16.35; H76 3.92 0.35 15.16; H77 5.62 -0.03 14.75; C78 5.14 4.26 19.15; C79 3.82 4.36 18.37; N80 3.63 3.34 17.36; C81 3.45 2.04 17.98; H82 5.99 4.31 18.47; H83 5.21 3.33 19.71; H84 5.22 5.08 19.86; H85 2.99 4.33 19.09; H86 3.78 5.34 17.90; H87 4.35 1.69 18.52; H88 3.22 1.27 17.24; H89 2.62 2.05 18.70; C90 5.40 7.28 15.85; C91 5.13 5.81 15.57; N92 3.78 5.47 15.07; C93 2.75 6.37 15.60; H94 4.85 7.65 16.71; H95 5.13 7.92 15.00; H96 6.47 7.42 16.03; H97 5.87 5.47 14.82; H98 5.36 5.23 16.48; H99 2.82 7.38 15.16; H100 2.82 6.49 16.69; H101 1.76 6.00 15.36; C102 0.16 3.66 17.01; C103 0.34 3.47 15.51; N104 1.43 2.57 15.08; C105 1.13 1.23 15.61; H106 -0.59 4.43 17.18; H107 1.09 3.97 17.49; H108 -0.19 2.75 17.51; H109 0.49 4.45 15.04; H110 -0.61 3.10 15.08; H111 0.16 0.88 15.23; H112 1.09 1.22 16.70; H113 1.87 0.50 15.28", "the path's end": "Mo49 3.60 5.22 12.71; Mo51 5.45 -0.01 12.58; Mo52 4.47 2.57 12.69; Mo53 6.35 5.07 12.65; Mo55 8.19 -0.01 12.58; Mo56 7.29 2.62 12.67; Mo64 1.84 2.56 12.76; Hf65 3.30 3.65 15.26; C66 7.41 3.36 15.75; C67 6.41 3.45 14.60; N68 5.15 2.68 14.83; C69 5.32 1.48 15.65; H70 8.20 4.10 15.57; H71 6.94 3.59 16.72; H72 7.88 2.38 15.83; H73 6.95 0.91 13.64; H74 6.09 4.54 14.62; H75 5.60 1.73 16.68; H76 4.38 0.92 15.67; H77 6.07 0.79 15.24; C78 4.81 4.86 19.09; C79 3.50 4.77 18.31; N80 3.42 3.67 17.36; C81 3.35 2.42 18.09; H82 5.66 4.94 18.42; H83 4.96 3.99 19.73; H84 4.80 5.74 19.74; H85 2.66 4.69 19.03; H86 3.36 5.71 17.79; H87 4.24 2.22 18.70; H88 3.25 1.56 17.42; H89 2.48 2.40 18.77; C90 4.30 7.81 16.25; C91 4.52 6.44 15.64; N92 3.33 5.77 15.04; C93 2.05 6.33 15.50; H94 3.63 7.80 17.11; H95 3.90 8.51 15.51; H96 5.27 8.20 16.57; H97 5.28 6.54 14.85; H98 4.98 5.78 16.39; H99 1.89 7.37 15.16; H100 1.95 6.31 16.59; H101 1.22 5.76 15.08; C102 0.01 3.00 17.02; C103 0.23 2.99 15.51; N104 1.51 2.42 15.04; C105 1.55 1.02 15.45; H106 -0.93 3.52 17.24; H107 0.82 3.53 17.52; H108 -0.07 2.00 17.44; H109 0.14 4.01 15.13; H110 -0.60 2.42 15.03; H111 0.66 0.48 15.09; H112 1.57 0.89 16.54; H113 2.44 0.51 15.05"}, "notes_on_the_results": {"doubts": ["In the saddle the molecule comes within 2.4 Å of its periodic image, so the values are those of a crowded layer."]}}, {"sort": "scission of its Hf–NEtMe bond", "equation": "Hf(NEtMe)₄ → Hf(NEtMe)₃* + NEtMe*", "reacting_bonds": {"where_the_path's_search_began": "with only the ligand brought to a Mo atom bonded to ten Mo", "bonds_to_break": ["Hf65–N68"], "pairs_that_the_search_drew_together": ["N68–Mo49"]}, "outcome": "One saddle was found on the path. The product has a lower form, which a learned potential found and DFT relaxed, and the way to it wasn't calculated. The reaction energy is that form's.", "doubts": ["Some of these results are doubtful; see the notes after them."], "values": [{"quantity": "barrier, from the bound molecule to the highest saddle", "eV": {"r²SCAN+rVV10": 0.58, "optB88-vdW": 0.6, "rev-vdW-DF2": 0.58, "RPBE": 0.76}, "agreement": "The slab's 3 methods with dispersion span 0.02 eV, or 3% of r²SCAN+rVV10's value."}, {"quantity": "energy of the highest saddle, from the reactants apart", "eV": {"r²SCAN+rVV10": -3.05, "optB88-vdW": -2.62, "rev-vdW-DF2": -2.6, "RPBE": 1.12}, "agreement": "The slab's 3 methods with dispersion agree on the sign, and span 0.45 eV, or 15% of r²SCAN+rVV10's value. RPBE, without dispersion, has the opposite sign to r²SCAN+rVV10."}, {"quantity": "reaction energy with all the products on the surface, from the reactants apart", "eV": {"r²SCAN+rVV10": -3.55, "optB88-vdW": -3.14, "rev-vdW-DF2": -3.09, "RPBE": 0.56}, "agreement": "The slab's 3 methods with dispersion agree on the sign, and span 0.46 eV, or 13% of r²SCAN+rVV10's value. RPBE, without dispersion, has the opposite sign to r²SCAN+rVV10."}], "states": [{"state": "the saddle", "is": "a saddle", "energy_eV": -3.05, "lengths_Å": {"Hf65–N68": 2.81, "N68–Mo49": 2.37}, "imaginary_wavenumber_per_cm": 24, "bonded_neighbours_Å": {"Mo49": "N68 2.37, 10 Mo at 2.66 to 3.19, Hf65 2.86", "Hf65": "N104 2.10, N80 2.19, N92 2.19, N68 2.81, Mo49 2.86, Mo50 2.96, Mo54 3.10", "N68": "C67 1.48, C69 1.48, Mo52 2.26, Mo49 2.37, Hf65 2.81"}, "bader_charges_e": {"Mo49": -0.02, "Hf65": 2.04, "N68": -1.19, "sum over the atoms from the gas": -0.61}, "work_function_eV": 2.83, "dipole_e_Å": 1.23, "other_bonds_since_the_reactants": "Mo50–Hf65, Mo50–N92, Mo52–N68, Mo54–Hf65, Mo54–N80 and Mo62–H100 formed"}, {"state": "the settled product", "bonded_neighbours_Å": {"Mo49": "10 Mo at 2.66 to 3.20, Hf65 2.82", "Hf65": "N104 2.07, N92 2.15, N80 2.18, Mo49 2.82, Mo54 3.03, Mo50 3.07, Mo53 3.50", "N68": "C69 1.47, C67 1.48, Mo52 2.19, Mo51 2.25"}, "bader_charges_e": {"Mo49": -0.32, "Hf65": 1.94, "N68": -1.16}, "work_function_eV": 2.88, "dipole_e_Å": 1.2}], "notes_on_the_results": {"doubts": ["Its top has no imaginary vibration among the atoms that were moved, so it's very flat, or needs more of the face to move.", "In the saddle the molecule comes within 2.5 Å of its periodic image, so the values are those of a crowded layer."]}}], "rates": {"about": "Rates are by transition-state theory, from each named method's energies on r²SCAN+rVV10's structures, with a value for each temperature. The spread is the range of the methods' logarithms. rev-vdW-DF2 and optB88-vdW are close kin, so their agreement shows little. Gases are ideal, with their translation, rigid rotation, symmetry number and spin. Calculated vibrations are r²SCAN+rVV10's harmonic ones, of the whole molecule and of the surface's light atoms that it engages. A small imaginary one counts as real, and any under 50 cm⁻¹ is raised to that. Estimated vibrations come from a rule of ours, which turns a gas's rigid motions into soft vibrations and is fitted to calculated ones, so their prefactors are only typical ones. On 919 calculated states, most of them outside that fit, it misses the free energy's thermal part by 12% on average (about 13-fold in a rate at 280 °C), and by far more with bulky ligands, so it's shifted to match a like calculated state where there is one. Every site is taken to cover 0.2 nm², to match the calculated one, to ignore its neighbours and to trap each molecule that strikes it while it's empty. Desorption follows from that by detailed balance. “At once” marks a constant over kT/h, about 10¹³ s⁻¹, where this theory fails and no spread is given. A reaction's rate is how fast an unreacted site is converted for good, if that were its only reaction. A product can fall back until its by-product leaves, or until a further step uses it up, which is assumed to take a second. Only the time that a site spends unreacted is counted, so a rate can exceed that step's. An H atom that splits off an arriving molecule on a metal is assumed not to return. The rate includes the wait for a molecule, so it can't exceed the collisions, and methods that all reach that limit may still differ on the barrier. Tunnelling, other conformers and a weakly bound molecule's free gliding are left out, so the spread isn't the whole error. These are single steps on an ideal face, and not rates of growth.", "celsius": [150, 250, 350, 450], "gas_pressure_Pa": 10, "log10_collisions_with_a_site_per_second": [4.1, 4.1, 4.0, 4.0], "the_whole_molecule": {"vibrations": "calculated", "entropy_of_adsorption_J_per_mol_K_at_250_C_and_1_bar": -291, "desorption": {"log10_rate_constant_per_second": {"r²SCAN+rVV10": [-20.3, -12.0, -6.4, -2.3], "rev-vdW-DF2": [-14.9, -7.6, -2.7, 0.8], "optB88-vdW": [-15.5, -8.1, -3.1, 0.5], "spread": [5.4, 4.4, 3.7, 3.1]}}, "log10_share_of_sites_taken_if_it_did_not_react": {"r²SCAN+rVV10": [0.0, 0.0, 0.0, 0.0], "rev-vdW-DF2": [0.0, 0.0, 0.0, 0.0], "optB88-vdW": [0.0, 0.0, 0.0, 0.0], "spread": [0.0, 0.0, 0.0, 0.0]}}, "reactions": [{"equation": "Hf(NEtMe)₄ → C₁₂H₃₁HfN₄* + H*, by C–H scission", "vibrations": "calculated", "over_its_transition_state_from_the_bound_molecule": {"log10_rate_constant_per_second": {"r²SCAN+rVV10": [9.0, 9.9, 10.4, 10.8], "rev-vdW-DF2": [9.6, 10.3, 10.8, 11.2], "optB88-vdW": [8.8, 9.7, 10.3, 10.7], "spread": [0.8, 0.6, 0.5, 0.5]}}, "log10_reverse_rate_constant_per_second": {"r²SCAN+rVV10": [2.0, 4.3, 5.8, 6.9], "rev-vdW-DF2": [3.2, 5.2, 6.6, 7.6], "optB88-vdW": [3.1, 5.2, 6.6, 7.6], "spread": [1.2, 0.9, 0.8, 0.7]}, "log10_chance_that_a_colliding_molecule_reacts_before_it_leaves": {"r²SCAN+rVV10": [0.0, 0.0, 0.0, 0.0], "rev-vdW-DF2": [0.0, 0.0, 0.0, 0.0], "optB88-vdW": [0.0, 0.0, 0.0, 0.0], "spread": [0.0, 0.0, 0.0, 0.0]}, "log10_rate_per_site_per_second_if_it_were_the_only_reaction": {"r²SCAN+rVV10": [4.1, 4.1, 4.0, 4.0], "rev-vdW-DF2": [4.1, 4.1, 4.0, 4.0], "optB88-vdW": [4.1, 4.1, 4.0, 4.0], "spread": [0.0, 0.0, 0.0, 0.0]}}, {"equation": "Hf(NEtMe)₄ → Hf(NEtMe)₃* + NEtMe*", "note": "By r²SCAN+rVV10 at 150 °C its product mostly falls back, so its rate rests on the assumed further step, and would be higher if that is quicker, as when its parts move apart on the metal or one of them desorbs.", "vibrations": "calculated and estimated", "over_its_transition_state_from_the_bound_molecule": {"log10_rate_constant_per_second": {"r²SCAN+rVV10": [7.3, 8.5, 9.3, 9.8], "rev-vdW-DF2": [7.4, 8.5, 9.3, 9.9], "optB88-vdW": [7.1, 8.3, 9.1, 9.7], "spread": [0.3, 0.2, 0.2, 0.2]}}, "log10_rate_per_site_per_second_if_it_were_the_only_reaction": {"r²SCAN+rVV10": [-0.6, -0.6, -0.6, -0.6], "rev-vdW-DF2": [-0.8, -0.8, -0.7, -0.7], "optB88-vdW": [-0.8, -0.7, -0.7, -0.6], "spread": [0.2, 0.2, 0.1, 0.1]}}]}, "notes_on_the_results": {"doubts": ["The bound molecule comes within 2.6 Å of its periodic image, so its energy includes that contact."]}, "run_times": ["placing of the adsorbate's starts, by geometry alone: 8 s on 4 vCPUs (AMD EPYC).", "relaxations with a learned potential, and not DFT, 2 runs (113 atoms): 1 to 68 s each on one shared H100.", "anneals by molecular dynamics, and relaxations with a learned potential, and not DFT, 3 runs (113 atoms): 33 to 67 s each on one shared H100.", "search for poses with the learned potential PET-MAD-S 1.6.0 and D3 (113 atoms): 1,504 s on 16 vCPUs (AMD EPYC).", "r²SCAN+rVV10 relaxation, with the learned potential PET-MAD choosing the steps, 9 runs (64 to 113 atoms): 107 to 508 s each on 16 vCPUs (AMD EPYC, Intel Xeon).", "r²SCAN+rVV10 single point, with a search for lower electronic states, 10 runs (64 to 113 atoms): 547 to 1,191 s each on 16 vCPUs (AMD EPYC, Intel Xeon).", "r²SCAN+rVV10 relaxation of a molecule in the DFT code, with the learned potential PET-MAD choosing the steps (49 atoms): 45 s on 16 vCPUs (AMD EPYC).", "r²SCAN+rVV10 single point of a molecule in the DFT code, with a search for lower electronic states (49 atoms): 56 s on 16 vCPUs (AMD EPYC).", "search for the step's paths with the learned potential PET-MAD and D3(BJ), 2 runs (113 atoms): 5,089 to 6,011 s each on 16 vCPUs (AMD EPYC).", "r²SCAN+rVV10 search for saddles and their ends in the DFT code, with the learned potential PET-MAD choosing the steps, 2 runs (113 atoms): 4,617 to 5,583 s each on 16 vCPUs (AMD EPYC).", "rev-vdW-DF2 single point, with a search for lower electronic states, 2 runs (64 to 113 atoms): 331 to 519 s each on 16 vCPUs (AMD EPYC, Intel Xeon).", "optB88-vdW single point, with a search for lower electronic states, 2 runs (64 to 113 atoms): 370 to 704 s each on 16 vCPUs (AMD EPYC).", "RPBE single point, with a search for lower electronic states, 2 runs (64 to 113 atoms): 315 to 1,148 s each on 16 vCPUs (AMD EPYC, Intel Xeon).", "rev-vdW-DF2 single point of a molecule in the DFT code, with a search for lower electronic states (49 atoms): 45 s on 16 vCPUs (AMD EPYC).", "optB88-vdW single point of a molecule in the DFT code, with a search for lower electronic states (49 atoms): 45 s on 16 vCPUs (AMD EPYC).", "RPBE single point of a molecule in the DFT code, with a search for lower electronic states (49 atoms): 30 s on 16 vCPUs (AMD EPYC).", "rev-vdW-DF2 single points on 3 structures in the DFT code, with a search for lower electronic states, 2 runs (113 atoms): 1,498 to 2,052 s each on 16 vCPUs (AMD EPYC).", "optB88-vdW single points on 3 structures in the DFT code, with a search for lower electronic states, 2 runs (113 atoms): 1,541 to 1,635 s each on 16 vCPUs (AMD EPYC).", "RPBE single points on 3 structures in the DFT code, with a search for lower electronic states, 2 runs (113 atoms): 1,725 to 2,001 s each on 16 vCPUs (AMD EPYC).", "r²SCAN+rVV10 force constants by finite differences in the DFT code, 18 runs (49 to 113 atoms): 1,305 to 12,093 s each on 16 vCPUs (AMD EPYC, Intel Xeon)."]}